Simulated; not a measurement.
{"material": "Be on AlGaN₂(0001)", "family": "contacts to nitride semiconductors", "design": {"semiconductor": "AlGaN2", "face": "(0001)", "contact": "Be"}, "name": "Be on AlGaN₂(0001)", "semiconductor": "AlGaN2", "semiconductor_face": "(0001)", "contact": "Be", "contact_structure": "hcp", "contact_space_group": "P6_3/mmc", "spin": "none, so any magnetic order is left out", "terminating_element": null, "segregated_element": null, "method": "Periodic cells of alternating semiconductor and contact, each with two interfaces and its own orientation of the contact, which takes the strain. The learned potential PET-MAD chose each cell's endings and arrangement. Our DFT code then relaxed all but the semiconductor's middle in r²SCAN (PAW, 480 eV). A barrier joins r²SCAN's Fermi level to the bulk's HSE06 band edges through the electrostatic potential in that middle, with spin–orbit coupling in the valence edge. It is the named face's, and the interface energy is the mean of that face's and the opposite one's. The interface energy is against the bulk semiconductor and the strained contact, whose strain energy is the learned potential's, at the chemical potentials given, which are in the middle of any range that is left free, and against the pure element for any added atoms. That with no reservoir has each cell at the potentials that favour it least, of those that the two crystals allow with the difference between the two mixed elements held as given. A relaxation has settled once its forces are under 0.12 eV/Å and the next step promises under 0.03 eV, or once they are under 0.35 eV/Å and two steps have gained under 0.03 eV.", "check_against_measurements": {"summary": "This method failed its comparison with measurements on such contacts. Against published electron barriers of 13 contacts on GaN and AlN, it was 1.16 eV off (root mean square), though studies of n-type and p-type layers differ by more than that among themselves. Within one study, the difference between two contacts was 1.00 eV off, which is worse than the 0.42 eV of predicting none. AlGaN₂, BN, most compounds and interface energies are unchecked. That comparison came before the search was made to favour stoichiometric faces, and a rerun of most of its cases was still worse than predicting none. The calculated gaps of GaN and AlN are 3.15 and 5.61 eV, against a measured 3.43 (Liu et al., MRS Proceedings) and 6.02 (Physical Review B 82, 075208, 2010). So these values are this method's, and aren't known to be a real contact's.", "properties": {}}, "notes": ["across this face the ordered alloy is a stack of pure planes, and each face is tried with only three of its four endings, so which parent compound's layer the contact meets, and a surplus of up to a plane, needn't be a preference", "on this polar face the barrier is rough, as the potential's slope in the semiconductor's middle is followed in a straight line to the face", "every interface is clean and at 0 K; the search lets the outer 3 to 4 Å of each crystal mix, which for a reactive metal can take up most or all of the contact, as that may be only 11 Å thick", "the search is short and can miss the lowest arrangement, and the barriers have no image lowering or band bending", "the k-mesh is shifted to leave out the zone's centre, so states at a band's very edge aren't sampled; a negative barrier means that the Fermi level lies in the band, and its size is rough", "VASP supplied the band edges' small steps from the k-mesh to the true extrema, and the spin–orbit shift", "the two mixed elements' chemical potentials differ as the energies of formation of AlN and GaN do, or as nearly as the contact allows", "in choosing the cells, any more or less N than a stoichiometric face has was priced at whichever end of the semiconductor's range of chemical potentials favours it least", "AlGaN₂ is an ordered crystal, which stands for the alloy with equal parts", "the search could add or remove outer atoms, so the element that meets the contact needn't be the one that usually ends this face"], "caution": "Some of these results are doubtful; see the notes after them.", "electron_barrier_eV": 0.43, "hole_barrier_eV": 3.75, "hse06_band_gap_eV": 4.18, "interface_energy_J_per_m2": -0.32, "interface_energy_with_no_reservoir_J_per_m2": 0.5, "values_are": "means over the cells", "cells_without_a_result": 0, "barrier_standard_error_eV": 0.19, "barrier_standard_error_is": "from the 0.27 eV by which such a contact's cells usually scatter", "chemical_potentials_against_the_elements_eV": {"Al": -2.6, "Ga": -0.65, "N": -0.65, "Be": 0.0}, "cells": [{"contact_face": "(0001)", "contact_strains_percent": [1.9, 1.9], "area_angstrom2": 60.0, "formula": "Al28Be99Ga28N66", "electron_barrier_eV": 0.32, "hole_barrier_eV": 3.87, "interface_energy_J_per_m2": -0.36, "rough_electron_barrier_at_the_opposite_face_eV": 1.31, "k_mesh": [4, 4, 1], "largest_force_eV_per_angstrom": 0.132, "relaxation_settled": true, "thickest_mixed_layer_angstrom": 2.3, "contact_atoms": 99, "contact_atoms_over_3.6_angstrom_from_the_semiconductors": 46, "structure_from_the_learned_potential": {"lattice_angstrom": [[-1.573, 8.172, 0.0], [-6.291, -5.448, 0.0], [-0.502, -0.449, 35.869]], "species": ["Be", "Be", "Be", "Be", "Be", "Be", "Be", "Be", "Be", "Be", "Be", "Be", "Be", "N", "N", "Be", "Be", "Be", "Be", "Be", "Be", "Be", "N", "N", "N", "N", "N", "N", "N", "Ga", "Ga", "Ga", "Ga", "Ga", "Ga", "Ga", "N", "N", "N", "N", "N", "N", "N", "Al", "Al", "Al", "Al", "Al", "Al", "Al", "N", "N", "N", "N", "N", "N", "N", "Ga", "Ga", "Ga", "Ga", "Ga", "Ga", "Ga", "N", "N", "N", "N", "N", "N", "N", "Al", "Al", "Al", "Al", "Al", "Al", "Al", "N", "N", "N", "N", "N", "N", "N", "Ga", "Ga", "Ga", "Ga", "Ga", "Ga", "Ga", "N", "N", "N", "N", "N", "N", "N", "Al", "Al", "Al", "Al", "Al", "Al", "Al", "N", "N", "N", "N", "N", "N", "N", "Ga", "Ga", "Ga", "Ga", "Ga", "Ga", "Ga", "Al", "N", "N", "N", "N", "N", "Al", "Al", "Al", "N", "N", "Al", "Al", "Al", "Be", "Be", "Be", "Be", "Be", "N", "N", "N", "N", "N", "N", "N", "Be", "Be", "Be", "Be", "Be", "Be", "Be", "Be", "Be", "N", "Be", "Be", "Be", "Be", "Be", "Be", "Be", "Be", "Be", "Be", "Be", "Be", "Be", "Be", "Be", "Be", "Be", "Be", "Be", "Be", "Be", "Be", "Be", "Be", "Be", "Be", "Be", "Be", "Be", "Be", "Be", "Be", "Be", "Be", "Be", "Be", "Be", "Be", "Be", "Be", "Be", "Be", "Be", "Be", "Be", "Be", "Be", "Be", "Be", "Be", "Be", "Be", "Be", "Be", "Be", "Be", "Be", "Be", "Be", "Be", "Be", "Be", "Be", "Be", "Be"], "cartesian_positions_angstrom": [[-2.436, 5.773, -14.078], [-5.006, 2.014, -14.078], [-7.435, 2.19, -14.064], [-1.364, 3.608, -14.045], [-5.419, -2.073, -14.012], [-4.122, -0.105, -14.038], [-6.422, 0.146, -13.974], [-2.678, 1.847, -13.967], [-1.906, -0.231, -13.952], [-6.017, 4.026, -13.904], [-0.431, 1.523, -13.886], [-3.129, -2.172, -13.84], [-3.674, 3.891, -13.818], [-1.358, 6.375, -12.809], [-4.939, 0.815, -12.794], [-4.685, -2.796, -12.128], [-1.706, 2.605, -12.146], [-3.405, 0.216, -12.133], [-4.631, 2.41, -12.113], [-2.822, 5.61, -12.11], [-1.6, 7.943, -12.093], [-6.298, 0.405, -11.925], [-4.713, -2.726, -10.565], [-1.585, 2.719, -10.56], [-3.126, 5.456, -10.558], [-3.157, 0.003, -10.553], [-4.721, 2.709, -10.539], [-1.571, 8.174, -10.526], [-6.298, 0.002, -10.409], [-4.696, 4.534, -9.912], [-6.294, -3.63, -9.887], [-1.593, -0.898, -9.858], [-4.714, -0.914, -9.845], [-1.577, 4.528, -9.835], [-3.145, 1.809, -9.829], [-6.292, 1.843, -9.773], [-4.714, 4.539, -7.946], [-6.292, -3.629, -7.932], [-1.576, -0.906, -7.917], [-4.711, -0.916, -7.903], [-1.58, 4.531, -7.897], [-3.144, 1.813, -7.899], [-6.29, 1.828, -7.863], [-4.713, -2.732, -7.326], [-3.151, 5.447, -7.319], [-6.291, -0.007, -7.311], [-0.009, 0.009, -7.306], [-1.569, 2.721, -7.307], [-3.148, -0.006, -7.304], [-4.711, 2.736, -7.303], [-4.718, -2.728, -5.442], [-6.292, -0.002, -5.431], [-3.148, 0.0, -5.428], [-4.715, 2.729, -5.427], [-0.006, 0.003, -5.43], [-1.572, 2.722, -5.43], [-3.149, 5.45, -5.438], [-6.29, -3.63, -4.753], [-1.576, 4.541, -4.757], [-4.72, -0.911, -4.757], [-6.292, 1.817, -4.758], [-1.575, -0.908, -4.754], [-3.145, 1.816, -4.753], [-4.719, 4.544, -4.753], [-6.291, -3.632, -2.798], [-1.573, 4.54, -2.798], [-4.718, -0.908, -2.798], [-6.291, 1.816, -2.798], [-1.573, -0.908, -2.798], [-3.145, 1.816, -2.798], [-4.718, 4.54, -2.798], [-4.718, -2.724, -2.226], [-6.291, 0.0, -2.226], [-3.145, 0.0, -2.226], [-4.718, 2.724, -2.226], [0.0, 0.0, -2.226], [-1.573, 2.724, -2.226], [-3.145, 5.448, -2.226], [-4.718, -2.724, -0.334], [-6.291, 0.0, -0.334], [-3.145, 0.0, -0.334], [-4.718, 2.724, -0.334], [0.0, 0.0, -0.334], [-1.573, 2.724, -0.334], [-3.145, 5.448, -0.334], [-6.291, -3.632, 0.334], [-1.573, 4.54, 0.334], [-4.718, -0.908, 0.334], [-6.291, 1.816, 0.334], [-1.573, -0.908, 0.334], [-3.145, 1.816, 0.334], [-4.718, 4.54, 0.334], [-6.291, -3.632, 2.3], [-1.573, 4.54, 2.3], [-4.718, -0.908, 2.3], [-6.291, 1.816, 2.3], [-1.573, -0.908, 2.3], [-3.145, 1.816, 2.3], [-4.718, 4.54, 2.3], [-4.718, -2.724, 2.872], [-6.291, 0.0, 2.872], [-3.145, 0.0, 2.872], [-4.718, 2.724, 2.872], [0.0, 0.0, 2.872], [-1.573, 2.724, 2.872], [-3.145, 5.448, 2.872], [-4.729, -2.716, 4.814], [-6.291, -0.009, 4.811], [-3.157, -0.002, 4.781], [-4.723, 2.729, 4.783], [0.003, 0.015, 4.772], [-1.581, 2.72, 4.798], [-3.123, 5.443, 4.824], [-6.308, -3.634, 5.421], [-1.55, 4.515, 5.416], [-4.713, -0.898, 5.413], [-6.3, 1.821, 5.388], [-1.567, -0.883, 5.366], [-3.159, 1.812, 5.4], [-4.721, 4.543, 5.377], [-3.099, 5.51, 7.774], [-3.19, 1.786, 7.375], [-6.328, -3.633, 7.436], [-4.702, 4.569, 7.406], [-1.556, -0.864, 7.348], [-4.708, -0.891, 7.506], [-3.09, 0.019, 7.946], [-4.735, 2.717, 7.892], [-4.768, -2.737, 7.883], [-6.302, 1.82, 7.364], [-1.526, 4.495, 7.589], [-1.641, 2.608, 8.023], [0.008, 0.011, 7.942], [-6.273, 0.062, 7.981], [-4.647, 4.699, 9.387], [-4.659, -0.941, 9.473], [-1.441, -1.046, 9.93], [-2.003, 4.281, 9.702], [-6.242, 1.865, 9.895], [-4.455, -2.58, 9.77], [-5.058, 3.087, 9.724], [0.032, -0.253, 9.777], [-2.164, 2.62, 9.877], [-3.184, 5.455, 9.666], [-3.059, -0.253, 9.933], [-5.823, 0.227, 9.881], [-2.389, 1.136, 10.716], [-6.29, 4.093, 10.429], [-3.428, -1.724, 10.938], [-3.746, 2.864, 10.754], [-4.551, 0.521, 11.07], [-6.324, -5.258, 11.318], [-1.529, 3.178, 11.327], [-6.715, -0.368, 11.228], [-2.907, 5.248, 11.318], [-6.62, 3.688, 11.954], [-5.276, 4.229, 12.784], [-6.142, -3.624, 12.885], [-6.59, 2.293, 12.936], [-4.222, 1.958, 12.803], [-3.032, 3.875, 12.893], [-4.744, -1.723, 12.95], [-2.009, 1.807, 12.96], [-3.403, -0.048, 12.998], [-1.639, 5.965, 12.939], [-6.972, -1.595, 13.038], [-4.053, 6.09, 12.934], [-5.642, 0.262, 13.032], [-1.213, -0.278, 13.017], [-6.524, 3.648, 14.832], [-5.908, -2.434, 14.749], [-0.934, 1.124, 14.75], [-2.32, -0.79, 14.748], [-3.652, -2.668, 14.72], [-6.887, -0.313, 14.766], [-1.931, 3.208, 14.741], [-3.242, 1.325, 14.717], [-4.6, -0.532, 14.782], [-1.552, 7.225, 14.743], [-2.901, 5.302, 14.699], [-4.256, 3.426, 14.671], [-5.553, 1.58, 14.734], [-5.31, 4.194, 16.532], [-4.706, -1.88, 16.531], [-6.039, -3.764, 16.542], [-1.088, -0.204, 16.533], [-3.992, 6.072, 16.522], [-5.684, 0.227, 16.533], [-7.01, -1.665, 16.535], [-2.044, 1.894, 16.525], [-3.383, 0.012, 16.528], [-6.654, 2.312, 16.547], [-1.703, 5.873, 16.515], [-3.02, 3.984, 16.511], [-4.344, 2.107, 16.504], [-6.517, 3.639, 18.332], [-5.92, -2.446, 18.317], [-0.955, 1.118, 18.318], [-2.304, -0.764, 18.309], [-3.63, -2.652, 18.32], [-6.895, -0.346, 18.301], [-1.928, 3.222, 18.307], [-3.255, 1.34, 18.31], [-4.594, -0.553, 18.307], [-1.572, 7.201, 18.305], [-2.912, 5.314, 18.295], [-4.224, 3.436, 18.311], [-5.553, 1.551, 18.299], [-5.307, 4.196, 20.149], [-4.708, -1.876, 20.11], [-6.039, -3.808, 20.118], [-1.13, -0.22, 20.097], [-4.015, 6.111, 20.107], [-5.701, 0.229, 20.02], [-6.979, -1.656, 20.124], [-2.013, 1.872, 20.081], [-3.413, 0.048, 20.087], [-6.666, 2.282, 20.112], [-1.692, 5.86, 20.014], [-2.992, 3.967, 20.108], [-4.315, 2.12, 20.1]]}, "structure_relaxed_in_r2scan": {"lattice_angstrom": [[-1.573, 8.172, 0.0], [-6.291, -5.448, 0.0], [-0.576, -0.403, 35.919]], "species": ["Be", "Be", "Be", "Be", "Be", "Be", "Be", "Be", "Be", "Be", "Be", "Be", "Be", "N", "N", "Be", "Be", "Be", "Be", "Be", "Be", "Be", "N", "N", "N", "N", "N", "N", "N", "Ga", "Ga", "Ga", "Ga", "Ga", "Ga", "Ga", "N", "N", "N", "N", "N", "N", "N", "Al", "Al", "Al", "Al", "Al", "Al", "Al", "N", "N", "N", "N", "N", "N", "N", "Ga", "Ga", "Ga", "Ga", "Ga", "Ga", "Ga", "N", "N", "N", "N", "N", "N", "N", "Al", "Al", "Al", "Al", "Al", "Al", "Al", "N", "N", "N", "N", "N", "N", "N", "Ga", "Ga", "Ga", "Ga", "Ga", "Ga", "Ga", "N", "N", "N", "N", "N", "N", "N", "Al", "Al", "Al", "Al", "Al", "Al", "Al", "N", "N", "N", "N", "N", "N", "N", "Ga", "Ga", "Ga", "Ga", "Ga", "Ga", "Ga", "Al", "N", "N", "N", "N", "N", "Al", "Al", "Al", "N", "N", "Al", "Al", "Al", "Be", "Be", "Be", "Be", "Be", "N", "N", "N", "N", "N", "N", "N", "Be", "Be", "Be", "Be", "Be", "Be", "Be", "Be", "Be", "N", "Be", "Be", "Be", "Be", "Be", "Be", "Be", "Be", "Be", "Be", "Be", "Be", "Be", "Be", "Be", "Be", "Be", "Be", "Be", "Be", "Be", "Be", "Be", "Be", "Be", "Be", "Be", "Be", "Be", "Be", "Be", "Be", "Be", "Be", "Be", "Be", "Be", "Be", "Be", "Be", "Be", "Be", "Be", "Be", "Be", "Be", "Be", "Be", "Be", "Be", "Be", "Be", "Be", "Be", "Be", "Be", "Be", "Be", "Be", "Be", "Be", "Be", "Be", "Be", "Be"], "cartesian_positions_angstrom": [[-2.525, 5.79, -14.046], [-5.077, 1.981, -14.01], [-7.471, 2.173, -14.048], [-1.413, 3.58, -13.99], [-5.47, -2.066, -13.967], [-4.216, -0.119, -13.948], [-6.614, 0.075, -13.992], [-2.718, 1.816, -13.883], [-1.962, -0.255, -13.912], [-6.053, 4.0, -13.836], [-0.458, 1.507, -13.799], [-3.18, -2.166, -13.786], [-3.706, 3.886, -13.746], [-1.35, 6.357, -12.804], [-4.896, 0.857, -12.705], [-4.735, -2.818, -12.125], [-1.819, 2.6, -12.117], [-3.36, 0.345, -12.114], [-4.529, 2.41, -12.088], [-2.816, 5.572, -12.104], [-1.582, 7.96, -12.114], [-6.268, 0.355, -11.947], [-4.721, -2.728, -10.543], [-1.595, 2.718, -10.517], [-3.118, 5.46, -10.531], [-3.15, 0.015, -10.513], [-4.712, 2.71, -10.49], [-1.568, 8.166, -10.515], [-6.298, 0.004, -10.395], [-4.697, 4.537, -9.919], [-6.302, -3.635, -9.893], [-1.588, -0.895, -9.869], [-4.707, -0.909, -9.866], [-1.572, 4.526, -9.837], [-3.147, 1.81, -9.801], [-6.288, 1.842, -9.792], [-4.714, 4.543, -7.922], [-6.294, -3.631, -7.909], [-1.575, -0.906, -7.896], [-4.713, -0.916, -7.889], [-1.579, 4.532, -7.874], [-3.145, 1.814, -7.853], [-6.292, 1.827, -7.851], [-4.714, -2.73, -7.336], [-3.15, 5.448, -7.327], [-6.289, -0.006, -7.323], [-0.009, 0.007, -7.315], [-1.567, 2.722, -7.308], [-3.148, -0.008, -7.311], [-4.715, 2.738, -7.31], [-4.718, -2.728, -5.431], [-6.29, -0.001, -5.422], [-3.147, -0.003, -5.415], [-4.717, 2.729, -5.414], [-0.004, 0.002, -5.418], [-1.569, 2.722, -5.414], [-3.147, 5.449, -5.425], [-6.288, -3.632, -4.761], [-1.574, 4.541, -4.766], [-4.72, -0.912, -4.766], [-6.291, 1.816, -4.767], [-1.574, -0.909, -4.762], [-3.145, 1.815, -4.763], [-4.718, 4.544, -4.762], [-6.291, -3.632, -2.798], [-1.573, 4.54, -2.798], [-4.718, -0.908, -2.798], [-6.291, 1.816, -2.798], [-1.573, -0.908, -2.798], [-3.145, 1.816, -2.798], [-4.718, 4.54, -2.798], [-4.718, -2.724, -2.226], [-6.291, 0.0, -2.226], [-3.145, 0.0, -2.226], [-4.718, 2.724, -2.226], [0.0, 0.0, -2.226], [-1.573, 2.724, -2.226], [-3.145, 5.448, -2.226], [-4.718, -2.724, -0.334], [-6.291, 0.0, -0.334], [-3.145, 0.0, -0.334], [-4.718, 2.724, -0.334], [0.0, 0.0, -0.334], [-1.573, 2.724, -0.334], [-3.145, 5.448, -0.334], [-6.291, -3.632, 0.334], [-1.573, 4.54, 0.334], [-4.718, -0.908, 0.334], [-6.291, 1.816, 0.334], [-1.573, -0.908, 0.334], [-3.145, 1.816, 0.334], [-4.718, 4.54, 0.334], [-6.291, -3.632, 2.3], [-1.573, 4.54, 2.3], [-4.718, -0.908, 2.3], [-6.291, 1.816, 2.3], [-1.573, -0.908, 2.3], [-3.145, 1.816, 2.3], [-4.718, 4.54, 2.3], [-4.718, -2.724, 2.872], [-6.291, 0.0, 2.872], [-3.145, 0.0, 2.872], [-4.718, 2.724, 2.872], [0.0, 0.0, 2.872], [-1.573, 2.724, 2.872], [-3.145, 5.448, 2.872], [-4.733, -2.719, 4.77], [-6.289, -0.004, 4.768], [-3.141, 0.003, 4.761], [-4.719, 2.716, 4.762], [0.014, 0.007, 4.766], [-1.583, 2.723, 4.778], [-3.116, 5.44, 4.776], [-6.311, -3.632, 5.442], [-1.539, 4.523, 5.464], [-4.711, -0.897, 5.425], [-6.286, 1.806, 5.431], [-1.562, -0.899, 5.397], [-3.154, 1.812, 5.445], [-4.718, 4.542, 5.38], [-3.122, 5.454, 7.841], [-3.186, 1.798, 7.412], [-6.343, -3.637, 7.418], [-4.713, 4.563, 7.315], [-1.549, -0.897, 7.346], [-4.696, -0.891, 7.381], [-3.113, -0.018, 7.984], [-4.735, 2.772, 7.956], [-4.76, -2.711, 7.906], [-6.281, 1.806, 7.393], [-1.512, 4.516, 7.491], [-1.642, 2.667, 8.077], [0.016, -0.003, 7.964], [-6.21, 0.014, 8.062], [-4.757, 4.79, 9.734], [-4.54, -1.041, 9.994], [-1.424, -1.068, 9.878], [-2.155, 4.274, 10.082], [-6.198, 1.872, 9.944], [-4.634, -2.637, 9.738], [-5.094, 3.135, 9.774], [0.067, -0.256, 9.806], [-2.185, 2.649, 9.95], [-3.213, 5.439, 9.706], [-2.928, -0.257, 9.877], [-5.772, 0.211, 9.99], [-2.573, 1.204, 10.609], [-6.517, 4.05, 10.394], [-2.844, -0.798, 11.47], [-3.892, 2.85, 10.904], [-4.801, 0.689, 11.368], [-6.379, -5.411, 11.392], [-1.418, 3.024, 11.386], [-6.733, -0.404, 11.302], [-3.216, 5.47, 11.396], [-6.764, 3.714, 11.996], [-5.43, 4.256, 12.842], [-6.246, -3.612, 12.969], [-6.686, 2.376, 13.042], [-4.37, 2.069, 12.971], [-3.132, 3.934, 12.91], [-4.851, -1.662, 12.98], [-2.173, 1.814, 13.011], [-3.6, 0.05, 13.172], [-1.72, 5.989, 12.993], [-7.048, -1.545, 13.11], [-4.24, 6.114, 13.076], [-5.825, 0.306, 13.174], [-1.381, -0.28, 13.065], [-6.677, 3.681, 14.92], [-6.048, -2.414, 14.83], [-1.061, 1.147, 14.8], [-2.486, -0.76, 14.86], [-3.821, -2.643, 14.784], [-7.028, -0.277, 14.863], [-2.054, 3.249, 14.805], [-3.367, 1.373, 14.814], [-4.754, -0.518, 14.88], [-1.692, 7.256, 14.8], [-3.048, 5.353, 14.756], [-4.395, 3.48, 14.748], [-5.712, 1.629, 14.858], [-5.439, 4.227, 16.609], [-4.838, -1.847, 16.599], [-6.183, -3.73, 16.63], [-1.228, -0.166, 16.607], [-4.123, 6.118, 16.606], [-5.821, 0.259, 16.63], [-7.149, -1.632, 16.616], [-2.174, 1.936, 16.611], [-3.516, 0.045, 16.63], [-6.788, 2.342, 16.631], [-1.829, 5.92, 16.588], [-3.143, 4.018, 16.598], [-4.478, 2.144, 16.605], [-6.646, 3.676, 18.431], [-6.062, -2.419, 18.4], [-1.091, 1.155, 18.405], [-2.44, -0.715, 18.403], [-3.767, -2.616, 18.398], [-7.042, -0.316, 18.386], [-2.063, 3.249, 18.39], [-3.404, 1.372, 18.402], [-4.728, -0.524, 18.406], [-1.715, 7.254, 18.381], [-3.049, 5.358, 18.368], [-4.367, 3.47, 18.405], [-5.705, 1.581, 18.397], [-5.427, 4.246, 20.254], [-4.838, -1.834, 20.2], [-6.167, -3.775, 20.219], [-1.26, -0.175, 20.187], [-4.152, 6.166, 20.185], [-5.846, 0.263, 20.144], [-7.114, -1.646, 20.186], [-2.143, 1.899, 20.178], [-3.565, 0.088, 20.204], [-6.789, 2.333, 20.198], [-1.835, 5.918, 20.079], [-3.096, 4.012, 20.194], [-4.443, 2.16, 20.209]]}}, {"contact_face": "(0001)", "contact_strains_percent": [1.9, 1.9], "area_angstrom2": 60.0, "formula": "Al27Be112Ga28N64", "electron_barrier_eV": 0.54, "hole_barrier_eV": 3.64, "interface_energy_J_per_m2": -0.28, "rough_electron_barrier_at_the_opposite_face_eV": 1.06, "k_mesh": [4, 4, 1], "largest_force_eV_per_angstrom": 0.107, "relaxation_settled": true, "thickest_mixed_layer_angstrom": 1.9, "contact_atoms": 112, "contact_atoms_over_3.6_angstrom_from_the_semiconductors": 66, "structure_from_the_learned_potential": {"lattice_angstrom": [[-1.573, 8.172, 0.0], [-6.291, -5.448, 0.0], [1.75, -2.359, 37.587]], "species": ["Be", "Be", "Be", "Be", "Be", "Be", "Be", "Be", "Be", "Be", "Be", "Be", "Be", "N", "Be", "Be", "Be", "Be", "Be", "Be", "Be", "N", "N", "N", "N", "N", "N", "N", "Ga", "Ga", "Ga", "Ga", "Ga", "Ga", "Ga", "N", "N", "N", "N", "N", "N", "N", "Al", "Al", "Al", "Al", "Al", "Al", "Al", "N", "N", "N", "N", "N", "N", "N", "Ga", "Ga", "Ga", "Ga", "Ga", "Ga", "Ga", "N", "N", "N", "N", "N", "N", "N", "Al", "Al", "Al", "Al", "Al", "Al", "Al", "N", "N", "N", "N", "N", "N", "N", "Ga", "Ga", "Ga", "Ga", "Ga", "Ga", "Ga", "N", "N", "N", "N", "N", "N", "N", "Al", "Al", "Al", "Al", "Al", "Al", "Al", "N", "N", "N", "N", "N", "N", "N", "Ga", "Ga", "Ga", "Ga", "Ga", "Ga", "Ga", "Al", "N", "N", "N", "N", "N", "Be", "Al", "Al", "N", "Al", "N", "Al", "Al", "Be", "Be", "Be", "Be", "Be", "Be", "N", "N", "N", "N", "N", "N", "Be", "Be", "N", "Be", "Be", "Be", "Be", "Be", "Be", "Be", "Be", "Be", "Be", "Be", "Be", "Be", "Be", "Be", "Be", "Be", "Be", "Be", "Be", "Be", "Be", "Be", "Be", "Be", "Be", "Be", "Be", "Be", "Be", "Be", "Be", "Be", "Be", "Be", "Be", "Be", "Be", "Be", "Be", "Be", "Be", "Be", "Be", "Be", "Be", "Be", "Be", "Be", "Be", "Be", "Be", "Be", "Be", "Be", "Be", "Be", "Be", "Be", "Be", "Be", "Be", "Be", "Be", "Be", "Be", "Be", "Be", "Be", "Be", "Be", "Be", "Be", "Be", "Be", "Be", "Be", "Be", "Be", "Be", "Be", "Be", "Be"], "cartesian_positions_angstrom": [[-2.663, 5.646, -14.037], [-4.801, 2.205, -14.041], [-5.137, -2.395, -14.034], [-0.804, 1.992, -13.938], [-1.026, -0.299, -13.938], [-2.904, 1.035, -13.937], [-4.95, -0.088, -13.849], [-7.051, -1.117, -13.845], [-6.89, 1.218, -13.846], [-2.85, 3.404, -13.839], [-6.645, 3.49, -13.841], [-3.104, -1.435, -13.841], [-4.723, 4.544, -13.792], [-1.577, 0.912, -12.751], [-4.653, 3.042, -12.128], [-4.471, -2.94, -12.125], [-3.452, 5.326, -12.124], [-6.288, -0.007, -12.08], [-1.653, 2.487, -12.066], [-2.899, 0.051, -12.065], [-0.172, 0.192, -12.067], [-4.708, 2.74, -10.544], [-4.711, -2.742, -10.543], [-3.165, 5.448, -10.543], [-6.292, -0.0, -10.53], [-1.578, 2.726, -10.504], [-6.289, -5.445, -10.506], [-3.146, -0.006, -10.504], [-1.59, 4.542, -9.879], [-4.712, -0.925, -9.879], [-6.281, 1.83, -9.881], [-6.286, -3.621, -9.832], [-3.159, 1.815, -9.832], [-1.567, -0.92, -9.833], [-4.719, 4.539, -9.807], [-1.576, 4.543, -7.925], [-4.719, -0.914, -7.925], [-6.286, 1.817, -7.926], [-6.288, -3.629, -7.898], [-1.57, -0.913, -7.899], [-3.15, 1.815, -7.898], [-4.718, 4.539, -7.882], [-6.291, -0.001, -7.33], [-1.574, 2.729, -7.314], [-3.149, -0.005, -7.314], [-7.858, 2.722, -7.315], [-4.723, 2.718, -7.302], [-3.139, 5.446, -7.301], [-4.72, -2.719, -7.301], [-4.72, -2.721, -5.426], [-6.292, 0.0, -5.444], [-3.148, -0.001, -5.434], [-4.722, 2.723, -5.426], [0.0, -0.0, -5.434], [-1.574, 2.726, -5.434], [-3.145, 5.447, -5.426], [-6.293, -3.632, -4.755], [-1.57, 4.541, -4.755], [-4.721, -0.904, -4.755], [-6.294, 1.814, -4.754], [-1.574, -0.907, -4.755], [-3.146, 1.816, -4.755], [-4.719, 4.54, -4.752], [-6.291, -3.632, -2.798], [-1.573, 4.54, -2.798], [-4.718, -0.908, -2.798], [-6.291, 1.816, -2.798], [-1.573, -0.908, -2.798], [-3.145, 1.816, -2.798], [-4.718, 4.54, -2.798], [-4.718, -2.724, -2.226], [-6.291, 0.0, -2.226], [-3.145, 0.0, -2.226], [-4.718, 2.724, -2.226], [0.0, 0.0, -2.226], [-1.573, 2.724, -2.226], [-3.145, 5.448, -2.226], [-4.718, -2.724, -0.334], [-6.291, 0.0, -0.334], [-3.145, 0.0, -0.334], [-4.718, 2.724, -0.334], [0.0, 0.0, -0.334], [-1.573, 2.724, -0.334], [-3.145, 5.448, -0.334], [-6.291, -3.632, 0.334], [-1.573, 4.54, 0.334], [-4.718, -0.908, 0.334], [-6.291, 1.816, 0.334], [-1.573, -0.908, 0.334], [-3.145, 1.816, 0.334], [-4.718, 4.54, 0.334], [-6.291, -3.632, 2.3], [-1.573, 4.54, 2.3], [-4.718, -0.908, 2.3], [-6.291, 1.816, 2.3], [-1.573, -0.908, 2.3], [-3.145, 1.816, 2.3], [-4.718, 4.54, 2.3], [-4.718, -2.724, 2.872], [-6.291, 0.0, 2.872], [-3.145, 0.0, 2.872], [-4.718, 2.724, 2.872], [0.0, 0.0, 2.872], [-1.573, 2.724, 2.872], [-3.145, 5.448, 2.872], [-4.733, -2.729, 4.803], [-6.288, 0.015, 4.793], [-3.132, -0.018, 4.811], [-4.731, 2.721, 4.769], [-0.016, -0.003, 4.799], [-1.559, 2.72, 4.779], [-3.141, 5.474, 4.796], [-6.299, -3.654, 5.438], [-1.573, 4.54, 5.376], [-4.724, -0.906, 5.379], [-6.307, 1.836, 5.428], [-1.557, -0.902, 5.464], [-3.148, 1.822, 5.355], [-4.707, 4.539, 5.365], [-3.189, 0.072, 7.88], [-3.147, 1.828, 7.318], [-4.696, 4.526, 7.34], [-6.288, -3.693, 7.47], [-4.735, -0.905, 7.449], [-6.333, 1.855, 7.427], [0.071, 0.004, 7.895], [-4.69, -2.766, 7.804], [-4.711, 2.708, 7.85], [-1.577, 4.529, 7.359], [-1.584, 2.703, 7.858], [-1.559, -0.895, 7.626], [-6.338, 0.036, 7.839], [-3.143, 5.386, 7.943], [-1.55, -0.496, 9.387], [-6.223, -3.652, 9.528], [-6.317, 1.888, 9.732], [-4.684, -0.96, 9.557], [-4.892, 4.409, 9.953], [-1.39, 4.518, 9.932], [-4.71, 2.69, 9.767], [-4.708, -2.76, 9.706], [-1.46, 2.808, 9.754], [-6.271, 0.027, 9.735], [-3.135, 4.958, 9.816], [0.022, 0.048, 9.706], [-3.115, 3.272, 10.167], [-4.007, 1.346, 10.63], [-3.213, -0.042, 9.819], [-1.566, 2.118, 11.224], [-4.653, -2.421, 11.301], [-3.288, 5.674, 11.266], [-5.917, -0.062, 11.306], [-6.603, -5.518, 11.278], [-3.036, -0.465, 11.557], [-0.856, 3.297, 12.965], [-4.919, 3.478, 12.874], [-5.126, -1.157, 12.93], [-3.195, -2.459, 12.884], [-2.983, 2.203, 12.783], [-1.043, 0.949, 12.947], [-5.291, -3.525, 13.01], [-5.041, 1.145, 12.844], [-2.73, 6.821, 12.915], [-7.156, 0.113, 13.004], [-2.812, 4.455, 12.99], [-6.955, 2.374, 13.018], [-1.765, -0.185, 14.741], [-3.465, 5.698, 14.744], [-3.579, 3.359, 14.7], [-3.69, 1.057, 14.69], [-3.799, -1.238, 14.726], [-5.493, 4.635, 14.748], [-5.617, 2.32, 14.706], [-5.711, 0.02, 14.728], [-5.865, -2.285, 14.753], [-6.002, -4.584, 14.766], [-1.408, 6.728, 14.76], [-1.513, 4.418, 14.753], [-1.665, 2.099, 14.724], [-1.034, 0.929, 16.532], [-2.723, 6.796, 16.53], [-2.851, 4.494, 16.529], [-2.977, 2.187, 16.511], [-3.095, -0.115, 16.472], [-3.211, -2.427, 16.53], [-4.903, 3.436, 16.516], [-5.026, 1.138, 16.519], [-5.147, -1.172, 16.53], [-5.262, -3.474, 16.541], [-6.957, 2.396, 16.536], [-7.071, 0.084, 16.53], [-0.921, 3.224, 16.529], [-1.762, -0.19, 18.3], [-3.456, 5.676, 18.312], [-3.574, 3.369, 18.304], [-3.694, 1.066, 18.297], [-3.816, -1.238, 18.298], [-5.51, 4.628, 18.309], [-5.629, 2.321, 18.305], [-5.75, 0.017, 18.312], [-5.874, -2.285, 18.309], [-5.996, -4.591, 18.318], [-1.397, 6.722, 18.301], [-1.519, 4.419, 18.31], [-1.643, 2.115, 18.307], [-1.033, 0.928, 20.092], [-2.733, 6.792, 20.081], [-2.856, 4.491, 20.09], [-2.971, 2.183, 20.105], [-3.09, -0.126, 20.076], [-3.215, -2.431, 20.096], [-4.911, 3.441, 20.081], [-5.026, 1.131, 20.09], [-5.142, -1.168, 20.095], [-5.275, -3.47, 20.098], [-6.964, 2.397, 20.081], [-7.079, 0.086, 20.081], [-0.913, 3.234, 20.084], [-1.726, -0.179, 21.864], [-3.46, 5.672, 21.9], [-3.577, 3.361, 21.878], [-3.692, 1.072, 21.874], [-3.811, -1.246, 21.882], [-5.525, 4.622, 21.884], [-5.641, 2.283, 21.864], [-5.751, 0.019, 21.9], [-5.876, -2.276, 21.885], [-6.0, -4.589, 21.902], [-1.401, 6.722, 21.8], [-1.553, 4.445, 21.866], [-1.65, 2.115, 21.878]]}, "structure_relaxed_in_r2scan": {"lattice_angstrom": [[-1.573, 8.172, 0.0], [-6.291, -5.448, 0.0], [1.693, -2.286, 37.593]], "species": ["Be", "Be", "Be", "Be", "Be", "Be", "Be", "Be", "Be", "Be", "Be", "Be", "Be", "N", "Be", "Be", "Be", "Be", "Be", "Be", "Be", "N", "N", "N", "N", "N", "N", "N", "Ga", "Ga", "Ga", "Ga", "Ga", "Ga", "Ga", "N", "N", "N", "N", "N", "N", "N", "Al", "Al", "Al", "Al", "Al", "Al", "Al", "N", "N", "N", "N", "N", "N", "N", "Ga", "Ga", "Ga", "Ga", "Ga", "Ga", "Ga", "N", "N", "N", "N", "N", "N", "N", "Al", "Al", "Al", "Al", "Al", "Al", "Al", "N", "N", "N", "N", "N", "N", "N", "Ga", "Ga", "Ga", "Ga", "Ga", "Ga", "Ga", "N", "N", "N", "N", "N", "N", "N", "Al", "Al", "Al", "Al", "Al", "Al", "Al", "N", "N", "N", "N", "N", "N", "N", "Ga", "Ga", "Ga", "Ga", "Ga", "Ga", "Ga", "Al", "N", "N", "N", "N", "N", "Be", "Al", "Al", "N", "Al", "N", "Al", "Al", "Be", "Be", "Be", "Be", "Be", "Be", "N", "N", "N", "N", "N", "N", "Be", "Be", "N", "Be", "Be", "Be", "Be", "Be", "Be", "Be", "Be", "Be", "Be", "Be", "Be", "Be", "Be", "Be", "Be", "Be", "Be", "Be", "Be", "Be", "Be", "Be", "Be", "Be", "Be", "Be", "Be", "Be", "Be", "Be", "Be", "Be", "Be", "Be", "Be", "Be", "Be", "Be", "Be", "Be", "Be", "Be", "Be", "Be", "Be", "Be", "Be", "Be", "Be", "Be", "Be", "Be", "Be", "Be", "Be", "Be", "Be", "Be", "Be", "Be", "Be", "Be", "Be", "Be", "Be", "Be", "Be", "Be", "Be", "Be", "Be", "Be", "Be", "Be", "Be", "Be", "Be", "Be", "Be", "Be", "Be", "Be"], "cartesian_positions_angstrom": [[-2.654, 5.63, -13.989], [-4.804, 2.2, -13.99], [-5.139, -2.4, -13.994], [-0.777, 1.968, -13.906], [-1.029, -0.32, -13.907], [-2.9, 1.064, -13.898], [-4.932, -0.108, -13.815], [-7.047, -1.126, -13.82], [-6.884, 1.208, -13.818], [-2.851, 3.407, -13.795], [-6.639, 3.464, -13.806], [-3.107, -1.464, -13.784], [-4.725, 4.53, -13.748], [-1.583, 0.894, -12.742], [-4.635, 3.076, -12.098], [-4.441, -2.952, -12.1], [-3.513, 5.344, -12.092], [-6.28, -0.004, -12.076], [-1.716, 2.476, -12.086], [-2.878, -0.018, -12.084], [-0.146, 0.248, -12.088], [-4.703, 2.746, -10.509], [-4.706, -2.744, -10.509], [-3.174, 5.449, -10.507], [-6.292, -0.0, -10.514], [-1.584, 2.715, -10.5], [-6.291, -5.433, -10.5], [-3.137, -0.006, -10.494], [-1.597, 4.534, -9.895], [-4.705, -0.925, -9.887], [-6.284, 1.838, -9.893], [-6.29, -3.615, -9.842], [-3.159, 1.807, -9.84], [-1.56, -0.914, -9.842], [-4.72, 4.54, -9.789], [-1.576, 4.541, -7.911], [-4.718, -0.911, -7.907], [-6.289, 1.818, -7.911], [-6.29, -3.627, -7.881], [-1.568, -0.911, -7.881], [-3.15, 1.814, -7.88], [-4.719, 4.54, -7.847], [-6.292, 0.0, -7.34], [-1.576, 2.729, -7.322], [-3.148, -0.005, -7.321], [-7.858, 2.725, -7.322], [-4.723, 2.717, -7.307], [-3.137, 5.447, -7.308], [-4.722, -2.716, -7.306], [-4.72, -2.721, -5.414], [-6.291, 0.0, -5.436], [-3.146, -0.002, -5.424], [-4.72, 2.721, -5.415], [0.002, 0.0, -5.424], [-1.574, 2.725, -5.424], [-3.142, 5.447, -5.416], [-6.292, -3.632, -4.762], [-1.569, 4.54, -4.762], [-4.72, -0.904, -4.762], [-6.293, 1.813, -4.762], [-1.572, -0.907, -4.763], [-3.145, 1.815, -4.763], [-4.718, 4.54, -4.762], [-6.291, -3.632, -2.798], [-1.573, 4.54, -2.798], [-4.718, -0.908, -2.798], [-6.291, 1.816, -2.798], [-1.573, -0.908, -2.798], [-3.145, 1.816, -2.798], [-4.718, 4.54, -2.798], [-4.718, -2.724, -2.226], [-6.291, 0.0, -2.226], [-3.145, 0.0, -2.226], [-4.718, 2.724, -2.226], [0.0, 0.0, -2.226], [-1.573, 2.724, -2.226], [-3.145, 5.448, -2.226], [-4.718, -2.724, -0.334], [-6.291, 0.0, -0.334], [-3.145, 0.0, -0.334], [-4.718, 2.724, -0.334], [0.0, 0.0, -0.334], [-1.573, 2.724, -0.334], [-3.145, 5.448, -0.334], [-6.291, -3.632, 0.334], [-1.573, 4.54, 0.334], [-4.718, -0.908, 0.334], [-6.291, 1.816, 0.334], [-1.573, -0.908, 0.334], [-3.145, 1.816, 0.334], [-4.718, 4.54, 0.334], [-6.291, -3.632, 2.3], [-1.573, 4.54, 2.3], [-4.718, -0.908, 2.3], [-6.291, 1.816, 2.3], [-1.573, -0.908, 2.3], [-3.145, 1.816, 2.3], [-4.718, 4.54, 2.3], [-4.718, -2.724, 2.872], [-6.291, 0.0, 2.872], [-3.145, 0.0, 2.872], [-4.718, 2.724, 2.872], [0.0, 0.0, 2.872], [-1.573, 2.724, 2.872], [-3.145, 5.448, 2.872], [-4.722, -2.734, 4.759], [-6.29, 0.006, 4.76], [-3.122, -0.018, 4.788], [-4.721, 2.72, 4.76], [-0.01, -0.012, 4.766], [-1.566, 2.715, 4.759], [-3.139, 5.464, 4.78], [-6.289, -3.656, 5.437], [-1.568, 4.53, 5.406], [-4.722, -0.915, 5.395], [-6.304, 1.825, 5.44], [-1.543, -0.909, 5.506], [-3.145, 1.813, 5.403], [-4.712, 4.54, 5.403], [-3.2, 0.008, 7.912], [-3.154, 1.809, 7.359], [-4.713, 4.529, 7.357], [-6.274, -3.704, 7.381], [-4.748, -0.922, 7.357], [-6.33, 1.838, 7.39], [0.11, 0.044, 7.911], [-4.727, -2.76, 7.89], [-4.739, 2.704, 7.906], [-1.566, 4.5, 7.355], [-1.543, 2.666, 7.911], [-1.521, -0.915, 7.564], [-6.322, 0.019, 7.898], [-3.13, 5.364, 7.979], [-1.5, -0.558, 9.357], [-6.263, -3.623, 9.909], [-6.33, 1.901, 9.887], [-4.643, -0.948, 9.83], [-4.896, 4.485, 10.07], [-1.358, 4.513, 10.127], [-4.79, 2.788, 9.802], [-4.748, -2.74, 9.787], [-1.464, 2.785, 9.804], [-6.253, 0.04, 9.775], [-3.12, 4.967, 9.855], [0.027, 0.058, 9.728], [-3.115, 3.24, 10.048], [-4.345, 2.004, 11.212], [-3.085, -0.289, 9.741], [-1.888, 2.014, 11.223], [-4.6, -2.398, 11.376], [-3.311, 5.735, 11.284], [-5.838, 0.07, 11.339], [-6.72, -5.484, 11.303], [-3.014, -0.31, 11.393], [-0.937, 3.358, 12.948], [-5.01, 3.533, 12.963], [-5.17, -1.106, 12.943], [-3.19, -2.411, 12.933], [-3.082, 2.309, 12.887], [-1.126, 1.038, 12.961], [-5.363, -3.451, 13.041], [-5.186, 1.242, 12.969], [-2.797, 6.9, 12.945], [-7.231, 0.164, 12.984], [-2.871, 4.555, 13.072], [-7.063, 2.463, 13.056], [-1.822, -0.107, 14.768], [-3.524, 5.799, 14.791], [-3.651, 3.463, 14.78], [-3.757, 1.134, 14.743], [-3.86, -1.162, 14.752], [-5.571, 4.713, 14.791], [-5.712, 2.404, 14.779], [-5.768, 0.068, 14.774], [-5.936, -2.214, 14.788], [-6.075, -4.491, 14.818], [-1.461, 6.792, 14.783], [-1.576, 4.498, 14.786], [-1.749, 2.177, 14.765], [-1.094, 1.001, 16.572], [-2.774, 6.875, 16.563], [-2.904, 4.571, 16.575], [-3.045, 2.26, 16.566], [-3.152, -0.049, 16.534], [-3.264, -2.357, 16.566], [-4.972, 3.522, 16.563], [-5.089, 1.208, 16.564], [-5.194, -1.11, 16.563], [-5.327, -3.4, 16.585], [-7.02, 2.466, 16.58], [-7.129, 0.154, 16.563], [-0.972, 3.303, 16.562], [-1.821, -0.113, 18.343], [-3.518, 5.754, 18.35], [-3.637, 3.451, 18.354], [-3.756, 1.14, 18.349], [-3.869, -1.161, 18.339], [-5.573, 4.707, 18.35], [-5.696, 2.403, 18.344], [-5.806, 0.094, 18.344], [-5.94, -2.207, 18.346], [-6.06, -4.511, 18.355], [-1.454, 6.795, 18.335], [-1.582, 4.496, 18.351], [-1.703, 2.189, 18.349], [-1.078, 0.996, 20.138], [-2.794, 6.867, 20.114], [-2.903, 4.56, 20.137], [-3.022, 2.253, 20.156], [-3.144, -0.052, 20.117], [-3.267, -2.361, 20.133], [-4.97, 3.516, 20.117], [-5.081, 1.213, 20.131], [-5.194, -1.093, 20.132], [-5.328, -3.4, 20.134], [-7.01, 2.472, 20.114], [-7.127, 0.151, 20.117], [-0.961, 3.3, 20.119], [-1.767, -0.102, 21.906], [-3.513, 5.746, 21.931], [-3.639, 3.429, 21.92], [-3.754, 1.143, 21.925], [-3.853, -1.179, 21.924], [-5.573, 4.698, 21.925], [-5.706, 2.371, 21.897], [-5.813, 0.102, 21.932], [-5.937, -2.202, 21.922], [-6.055, -4.515, 21.937], [-1.459, 6.794, 21.84], [-1.607, 4.508, 21.911], [-1.705, 2.18, 21.917]]}}], "notes_on_the_results": {"notes": ["in cells 1 and 2 one or more of the contact's atoms have at least four N neighbours, as in their nitride, which the mixed layer's thickness can miss; the barrier is that of this reacted interface", "in cells 1 and 2 the two interfaces together hold much more N than the semiconductor's formula gives, as the search could add and remove atoms; a real contact with less N to draw on could have another barrier", "in all of its cells the two crystals have mixed, so the interface isn't abrupt: the barrier there is that of the mixed layer found, and not of the contact's own crystal and face, and the interface energy includes the heat of that reaction, as far as this thin cell and short search let it go", "the search could add or remove atoms at the chemical potentials given, as if from a reservoir, and the interface energy includes what that gained; had the two crystals been their only source, with pure elements left over or the alloy's proportions shifted, the same cells would give 0.50 J/m², or less if those elements reacted in turn"]}, "run_times": ["structure search with the learned potential PET-MAD, 4 runs (131 to 231 atoms): 980 to 1,768 s each on 16 vCPUs (AMD EPYC).", "r²SCAN relaxation in our DFT code, 2 runs (221 to 231 atoms): 204 to 508 s each on 16 vCPUs (AMD EPYC).", "r²SCAN single point in our DFT code (221 atoms): 1,300 s on 16 vCPUs (Intel Xeon).", "r²SCAN single point in our DFT code (231 atoms): 161 s on 16 vCPUs (AMD EPYC)."]}